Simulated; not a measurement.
{"formula": "Ra2UO4", "space_group": "Pbam", "property": "effective masses", "method": {"name": "r²SCAN+U without spin–orbit coupling or phonons, as the bare bands' conductivity masses, averaged over each edge's carriers at 300 K", "program": "The DFT code and BoltzTraP2 26.3.1"}, "notes": ["A carrier's mass is the harmonic mean over directions.", "The distance to the next band is the least at one k-point, among the states within 0.1 eV of the edge.", "The moments are held in their order, which a real crystal may have lost at 300 K. Another order, even of nearly the same energy, can halve or double a heavy mass.", "Values are capped at 50 mₑ. A heavier mass is only rough, and the interpolation's noise can make it far too light.", "These masses can depend strongly on the U, and with the same U two codes differed by a quarter in one of our tests. Real carriers in such a crystal may hop as small polarons, which are left out.", "In reality an actinide's 5f bands are much changed by spin–orbit coupling and by correlation, which are left out, so the figures for any edge that is made of them are only a rough guide.", "The remaining notes are on the crystal's structure and ground state.", "Nearly all the compounds of Ra from which the hull is built are copies of like elements' compounds, so a missing competing phase is likelier than usual.", "The ground state's moments on uranium are the spins alone, without the orbital moments that spin–orbit coupling brings. The real moments on uranium, and their order, may be quite different, or they may vanish.", "In our tests on UO₂, CeO₂ and CeF₃, the gap in r²SCAN+U was about 1 to 3 eV too narrow (against the measured gaps in Chen and Kaltsoyannis, J. Phys. Chem. C 126, 11426, 2022; Lukens et al., Chemical Science, 2023; and Itoh et al., Journal of Luminescence, 2009).", "With spin–orbit coupling a gap in r²SCAN+U is usually too narrow, so it needn't be nearer the real one than the gap without.", "r²SCAN+U can choose the wrong magnetic order, or give one to a crystal that really has none."], "caution": "Some of these results are doubtful; see the notes after them.", "values": {"electron_mass_mₑ": 0.51, "electron_masses_by_direction_mₑ": {"along c": 0.31, "along b": 0.68, "along a": 0.79}, "electron_density_of_states_mass_mₑ": 0.53, "effective_density_of_conduction_states_at_300_K_per_cm3": 9.8e+18, "distance_to_the_next_conduction_band_of_its_spin_eV": 0.36, "hole_mass_mₑ": 7.4, "hole_masses_by_direction_mₑ": {"along c": 2.5, "along b": "over 50", "along a": "over 50"}, "hole_density_of_states_mass_mₑ": 9.0, "effective_density_of_valence_states_at_300_K_per_cm3": 6.8e+20, "distance_to_the_next_valence_band_of_its_spin_eV": 0.0}, "structure": {"cell": {"a": 6.663, "b": 11.097, "c": 3.754}, "sites": [["Ra", "4g", 0.0584, 0.3232, 0], ["U", "2b", 0, 0, 0.5], ["O", "4g", 0.2036, 0.048, 0], ["O", "4h", 0.1333, 0.8207, 0.5]], "relaxed_in": "r²SCAN+U (U = 1 eV on uranium)", "starting_structure": "a guess, made by putting other elements into another crystal's structure, with its cell estimated from like compounds, by learned potentials and a fit to DFT's volumes"}, "ground_state": {"method": "r²SCAN+U", "program": "dft", "energy_above_hull_meV_per_atom": 6, "magnetic_order": "antiferromagnetic", "kind_of_order_is_decided_in_this_method": false}, "notes_on_the_results": {"notes": ["Holes: 2.52 mₑ along c, 100 along b and over 13000 along a, with a harmonic mean of 7.36. Their density-of-states mass, with all bands and valleys, is 8.98 mₑ. At the edge's own wavevector, the next band of its spin lies 0.02 eV lower. Among the states within 0.1 eV of the edge, that vertical distance falls to zero.", "HSE06 puts a band edge in another valley, so the masses may differ from these.", "The gap of these bands, 0.65 eV, is well under HSE06's, 1.44, so their edges may be other states than the real ones, or have other shapes.", "The magnetic cell is twice as large as the crystal's primitive cell. That folds the bands, so the next band can be the same one, brought from another wavevector.", "The remaining notes are on the crystal's structure and ground state.", "The magnetic order is undecided, since the lowest states are too close to rank with confidence.", "The gap depends on the order: in r²SCAN+U and on the same k-points, another state, with a net moment of 2.0 μB per formula unit, has a gap that is 0.06 eV narrower.", "The ground state's band edges weren't searched for again with spin–orbit coupling, so its gap with that may be too wide."], "on_the_method": {"known_error": "We have no test on magnets or on bands as narrow as its holes', whose masses depend strongly on the functional and the U, and whose real carriers often hop as small polarons."}}, "run_times": {"this_property": ["r²SCAN+U single point with band energies, 6 runs (28 atoms, 84 k-points, spin-polarised): from 75 s (bands at 28 k-points) to 32 min (bands at 320 k-points) on 16 vCPUs, summing to 56 min.", "BoltzTraP2, band interpolation and Boltzmann transport (28 atoms, 12 bands, 304 irreducible k-points): 7 s on 4 vCPUs (AMD EPYC).", "Together these used 15 vCPU-hours."]}}